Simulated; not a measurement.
{"formula": "Y2SeS2", "space_group": "Immm", "property": "dielectric response", "method": {"name": "r²SCAN perturbation theory for the field, and r²SCAN+rVV10 finite displacements for the vibrations, at 0 K", "program": "dft", "known_error": "In our tests against measurements, in r²SCAN, electronic permittivities of main-group and closed-shell compounds were typically 4% too high (65 crystals), and static ones under 20 were 4% off (85, mostly measured at room temperature)."}, "notes": ["The indices and the reflectance, at normal incidence, hold well below the gap and above the vibrations, and the polarisability is by Clausius and Mossotti's relation. A single permittivity is a mean over directions, and the single index and the reflectance follow from the mean electronic permittivity. The principal indices are listed lowest first, and the birefringence is their spread.", "Tensors have x along a and y in the plane of a and b, and a Born tensor is that of the atom at its site's listed position, with a row for each direction of the field.", "The listed frequencies are harmonic, at Γ and transverse, with each degenerate set given once. Stability away from Γ wasn't calculated.", "The remaining notes are on the crystal's structure and ground state.", "The gap in r²SCAN+rVV10 is typically 20 to 30% too narrow, by our tests."], "structure": {"cell": {"a": 4.02, "b": 5.37, "c": 12.638}, "sites": [["Y", "4i", 0, 0, 0.1608], ["Se", "2b", 0, 0.5, 0.5], ["S", "4j", 0.5, 0, 0.306]], "relaxed_in": "r²SCAN+rVV10", "starting_structure": "a calculated one, made by putting other elements into a structure from the Materials Project or the Crystallography Open Database and relaxing it with the learned potential PET-OMat"}, "values": {"static_permittivity": 13.1, "electronic_permittivity": 5.68, "ionic_permittivity": 7.41, "refractive_index": 2.38, "principal_refractive_indices": [2.337, 2.34, 2.472], "birefringence": 0.134, "reflectance_below_the_gap": 0.167, "electronic_polarisability_Å3_per_formula_unit": 19.8, "static_permittivity_tensor": [[15.2, 0, 0], [0, 13.3, 0], [0, 0, 10.8]], "electronic_permittivity_tensor": [[6.11, 0, 0], [0, 5.48, 0], [0, 0, 5.46]], "born_charges_e": [{"site": "Y", "mean": 3.85, "tensor": [[4.18, 0, 0], [0, 3.88, 0], [0, 0, 3.5]]}, {"site": "Se", "mean": -2.57, "tensor": [[-3.6, 0, 0], [0, -0.81, 0], [0, 0, -3.3]]}, {"site": "S", "mean": -2.57, "tensor": [[-2.38, 0, 0], [0, -3.48, 0], [0, 0, -1.85]]}], "infrared_active_frequencies_cm-1": [63, 160, 190, 208, 247, 258], "permittivity_that_each_adds": [0.65, 1.24, 1.3, 1.8, 0.47, 1.95], "other_optical_frequencies_cm-1": [114, 116, 171, 232, 245, 313], "highest_polar_longitudinal_frequency_cm-1": 372}, "ground_state": {"method": "r²SCAN+rVV10", "program": "dft", "energy_above_hull_meV_per_atom": 14, "magnetic_order": "none"}, "notes_on_the_results": {"notes": ["Of the 7.41 that the ions add to the mean permittivity, 1.95 comes from the vibration at 258 cm⁻¹ (kinetic energy 75% S and 25% Y), 1.80 from that at 208 cm⁻¹ (76% S and 24% Y) and 1.30 from that at 190 cm⁻¹ (67% Se and 33% Y). The lowest vibration that adds 0.1 or more is at 63 cm⁻¹ (75% Se and 20% Y), and adds 0.65. The polar vibrations' mean frequency, weighted by what each adds and taken over inverse squares, is 150 cm⁻¹.", "The lowest optical vibration's kinetic energy is 75% Se and 20% Y, and the highest one's 93% S.", "The structure's symmetry forbids piezoelectricity."]}, "run_times": {"this_property": ["r²SCAN+rVV10 finite-difference Γ-point phonons with their ground state (5 atoms, 135 k-points): 20 s on 16 vCPUs (AMD EPYC).", "r²SCAN DFPT permittivity and Born charges with their ground state (5 atoms, 135 k-points, further k-points of its own for the field's response): 33 s on 4 vCPUs (AMD EPYC).", "Together these used 7.5 vCPU-minutes."]}}